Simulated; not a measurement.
{"formula": "VPd6Hg", "space_group": "P4/mmm", "property": "Bader charges", "method": {"name": "r²SCAN, with Bader's analysis of the density", "program": "our DFT code", "known_error": "In our tests on over 100 crystals, our DFT code's and VASP's mean charges of an element differed by 0.01 e in the median, and by about 0.3 e at most, in perchlorates, where our DFT code's match a calculation with all the electrons."}, "notes": ["Sites are numbered by element in the order of the structure's list, and are given only where an element's atoms differ by 0.05 e or more.", "A Bader charge is not an oxidation state: in a salt it's usually smaller, and in an alloy it also counts how the atoms share the space.", "Our own script averages the atoms' charges, and gives any maximum of the density on a bond between two like atoms of a non-metal or metalloid to those atoms.", "Electrons between the atoms, as in an electride, count as an atom's unless the density has a maximum there.", "The values leave out spin–orbit coupling.", "The remaining notes are on the crystal's structure and ground state.", "r²SCAN can give a metal moments that are too large, or that the real one lacks, and can choose the wrong order."], "structure": {"cell": {"a": 3.927, "c": 7.93}, "sites": [["V", "1a", 0, 0, 0], ["Pd", "1c", 0.5, 0.5, 0], ["Pd", "1d", 0.5, 0.5, 0.5], ["Pd", "4i", 0, 0.5, 0.2334], ["Hg", "1b", 0, 0, 0.5]], "relaxed_in": "r²SCAN", "starting_structure": "a calculated one from the Alexandria database"}, "values": {"mean_charges_e": {"V": 1.33, "Pd": -0.24, "Hg": 0.1}, "charges_of_unlike_sites_e": {"Pd1": -0.32, "Pd2": -0.08, "Pd3": -0.26}, "mean_basin_volumes_Å3": {"V": 9.9, "Pd": 15.8, "Hg": 17.5}}, "ground_state": {"method": "r²SCAN", "program": "our DFT code", "energy_above_hull_meV_per_atom": 0, "magnetic_order": "antiferromagnetic"}, "run_times": {"this_property": ["Our DFT code, r²SCAN single point with Bader charges (16 atoms, 392 k-points, spin-polarised): 97 s on 16 vCPUs (Intel Xeon)."]}}